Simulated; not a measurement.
{"formula": "Sr2Ru3O10", "space_group": "P-1", "property": "vacancy", "of": {"defect": "Sr vacancy", "charge": 0}, "method": {"name": "r²SCAN supercell, relaxed in a fixed cell", "program": "dft", "known_error": "In 25 pure metals the vacancy's energy was 0.3 eV from the measured one on average and up to 1.1 eV off, and five vacancies other than O's in compounds with a gap were 0.2 to 1.1 eV too low; no alloy or metallic compound was checked, and of magnetic compounds only two oxides, whose O vacancies were 0.3 and 0.9 eV too high."}, "notes": ["Only the neutral defect was calculated, though in a crystal with a gap a charged one may cost less.", "The remaining notes are on the crystal's structure and ground state.", "r²SCAN can choose the wrong magnetic order, or give one to a crystal that really has none."], "caution": "The crystal's structure or ground state is in some doubt; see the notes after the results.", "structure": {"cell": {"a": 5.873, "b": 6.189, "c": 6.404, "alpha": 75.55, "beta": 89.76, "gamma": 62.93}, "sites": [["Sr", "2i", 0.3212, 0.3408, 0.8521], ["Ru", "1a", 0, 0, 0], ["Ru", "2i", 0.2526, 0.9963, 0.5001], ["O", "2i", 0.111, 0.7606, 0.5565], ["O", "2i", 0.1432, 0.6638, 0.0792], ["O", "2i", 0.2589, 0.9995, 0.1971], ["O", "2i", 0.2712, 0.9742, 0.8085], ["O", "2i", 0.3811, 0.2419, 0.4622]], "relaxed_in": "r²SCAN", "starting_structure": "a calculated one from the Materials Project"}, "values": {"formation_energy_with_its_atom_put_in_its_element_eV": null, "element_as": null, "change_of_net_moment_muB": null}, "ground_state": {"method": "r²SCAN", "program": "dft", "energy_above_hull_meV_per_atom": 80, "magnetic_order": "antiferromagnetic"}, "notes_on_the_results": {"notes": ["Its energy isn't settled. The crystal itself has a lower form, into which the defect lets it relax. With the atom put back, the supercell of 90 atoms relaxes to 5 meV per atom under the crystal, or 0.44 eV in all. There O has moved furthest, by 0.36 Å, and to within 0.1 Å the space group is P-1. In a supercell of 90 atoms that repeats every 10.3 Å, the calculation gave 8.14 eV for the vacancy, against fcc Sr (space group Fm-3m, ferromagnetic in r²SCAN, unlike the real metal; the moments lower that metal by about 8 meV per Sr atom). The vacancy is set against the supercell relaxed without it, which lies 0.44 eV under the undistorted crystal. The cell's net moment changed by 2.00 μB. A lone vacancy's energy in this crystal may be very different, so nothing here counts as a value. A learned potential (PET-OMat) finds the crystal itself ready to distort, as DFT does, so DFT started from the undistorted crystal. There was no general search for other minima, and one may be lower. Four further starting structures for DFT had a new bond between two of the vacancy's anions. Those gave no clearly lower form.", "The remaining notes are on the crystal's structure and ground state.", "The crystal's relaxation began in space group C2/m with 15 atoms in the primitive cell, and didn't keep that symmetry.", "Without a U, the gap in r²SCAN of a compound with moments on an open d shell can be several times too narrow.", "The ground state leaves out spin–orbit coupling, which is strong on Ru, and can change or remove the moments, and with them the order and any gap."]}, "run_times": {"this_property": ["The learned potential PET-OMat, relaxations of a supercell with a vacancy (89 atoms, 1 defect position): 2.6 min on 16 vCPUs (AMD EPYC).", "r²SCAN relaxation in a fixed cell, 6 runs (8 k-points, spin-polarised): from 2.5 min (89 atoms, 11 steps) to 7.3 min (89 atoms, 21 steps) on 16 vCPUs (AMD EPYC), summing to 30 min.", "r²SCAN single point, 5 runs (spin-polarised): from 22 s (30 atoms, 24 k-points) to 11 min (90 atoms, 48 k-points) on 16 vCPUs (AMD EPYC), summing to 22 min.", "Together these used 15 vCPU-hours.", "Its runs, timed or not, include those on the perfect crystal, but not any shared ones behind its element's energy."]}}